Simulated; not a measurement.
{"formula": "Y(SeO3)Cl", "space_group": "Pnma", "property": "band gap", "method": {"name": "HSE06, without phonons or spin–orbit coupling, but for the values that name the coupling", "program": "dft"}, "notes": ["HSE06's band edges were sought on its k-mesh, at points where the ground state's bands lie at or near their edges, and where its own levels pointed to a narrower gap. So a place that symmetry doesn't fix is usually taken from those bands, and is only rough.", "Coordinates of k are in the reciprocal axes of the conventional cell."], "structure": {"cell": {"a": 7.295, "b": 6.941, "c": 8.801}, "sites": [["Y", "4c", 0.1045, 0.25, 0.0387], ["Se", "4c", 0.2116, 0.25, 0.6327], ["Cl", "4c", 0.4374, 0.25, 0.1844], ["O", "4c", 0.2512, 0.25, 0.8199], ["O", "8d", 0.1409, 0.573, 0.0693]], "relaxed_in": "r²SCAN", "starting_structure": "a calculated one from the Materials Project"}, "values": {"band_gap_eV": 6.02, "gap_type": "indirect", "valence_top_at": "zone-boundary point k = (0.5, 0, 0)", "conduction_bottom_at": "near k = (0, 0.27, 0.25)", "least_direct_gap_eV": 6.1, "least_direct_gap_at": "near k = (0.38, 0.25, 0.08)", "band_gap_with_spin_orbit_eV": 6.02}, "ground_state": {"method": "r²SCAN", "program": "dft", "energy_above_hull_meV_per_atom": 0, "band_gap_eV": 4.98, "magnetic_order": "none"}, "notes_on_the_results": {"notes": ["Spin–orbit coupling doesn't change the gap in r²SCAN on this structure, and so is taken not to change HSE06's."], "on_the_method": {"known_error": "In our tests on 19 crystals other than halides to which it gave over 6 eV, HSE06 missed the measured gap, mostly an edge of absorption, by 0.65 eV on average, and was usually too narrow."}}, "run_times": {"this_property": ["HSE06 single point with band energies (24 atoms, 3×3×3 k-mesh, bands at 9 k-points): 54 s on 16 vCPUs (Intel Xeon).", "r²SCAN+SOC single point with band energies (24 atoms, 24 k-points, with a search for the band edges over many further k-points): 34 s on 16 vCPUs (Intel Xeon).", "Together these used 23 vCPU-minutes.", "Of these, the runs added for a study of the band edges with spin–orbit coupling (methods run: r²SCAN+SOC) used 9.1 vCPU-minutes.", "A calculation may also rest on runs that weren't added for it."]}}